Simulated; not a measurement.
{"material": "amorphous In₅₀Sn₂₇Ga₁₄Al₉ oxide", "nominal_atomic_percent": {"Al": 3.42, "Ga": 5.31, "In": 18.98, "O": 62.05, "Sn": 10.25}, "how_its_cells_were_made": "The learned potential PET-MAD-S 1.6 cooled 6 melts of about 101 atoms (starting temperature 3600 to 4400 K) at 80 to 250 K/ps, with its pressure corrected to DFT's, to 45% of their starting temperature, and then to 300 K in a few ps. VASP, in r²SCAN+rVV10 without spin, then relaxed each glass's atoms and volume at 0 K. Springs kept the hot anions from pairing. So fast a quench leaves more disorder than a real glass has, and the composition may really crystallise or unmix.", "cells": 6, "density": {"method": "The volume that VASP's r²SCAN+rVV10 gave after the learned potential's quench.", "known_error": "It was 4% from the measured density (root mean square) in 45 oxide glasses and dense films.", "g_per_cm3": 6.25}, "thermal_conductivity": {"method": "Calculated by the harmonic theory of Allen and Feldman, in r²SCAN+rVV10 without spin, by our plane-wave PAW DFT code. That relaxed each cell's atoms again at its volume, to 0.003 eV/Å, and found its force constants by perturbation theory, at 500 eV and Γ. They were interpolated to 4×4×4 wavevectors, with the long-ranged forces of the Born charges. A mode's diffusivity sums its couplings to the others by the heat flux, and we gave that sum's delta function a Gaussian's standard deviation of 1 to 1.1 meV, which is four spacings of the lower half of the modes. The modes have Bose–Einstein statistics, and the structure is frozen at every temperature. Anharmonicity, the long free paths of sound waves, any electrons' heat and a film's interfaces are left out.", "known_error": "It usually reads low, and it failed its check on films. For about 55 bulk oxide glasses at room temperature, it gave a median 0.8 of the measured value, and 0.65 to 1.1 for eight in ten. About a quarter of those were measured as diffusivities, which we multiplied by our own heat capacities. For 19 oxide and nitride films the median was 0.8 too, but that range was 0.5 to 1.6, and it predicted the changes between one laboratory's films no better than assuming none. In–Zn and In–Ga–Zn oxides read 0.45 to 0.75, and no oxide of Hf or Zr could be checked. Other temperatures are nearly unchecked, and the cold values can be much lower still, as Si₃N₄'s was at 100 K.", "numerical_tests": "In tests on three to fourteen oxide cells each, other k-points, a higher cutoff or HSE06 moved the value at 300 K by under 2%. Twice the atoms moved Al₂O₃'s by 2%, and SiO₂'s by −1 ± 8%. VASP's force constants, with our own sum, agreed within 3% in two cells.", "cautions": ["Some of these results are doubtful; see the notes after them."], "at_300_k_w_per_m_k": 0.778, "its_standard_error_over_the_cells": 0.02, "by_cell_at_300_k_w_per_m_k": {"1": 0.73, "2": 0.805, "3": 0.837, "4": 0.75, "5": 0.745, "6": 0.801}, "thermal_diffusivity_at_300_k_mm2_per_s": 0.318, "by_temperature_w_per_m_k": {"100 K": 0.435, "150 K": 0.572, "200 K": 0.666, "250 K": 0.732, "300 K": 0.778, "400 K": 0.835, "500 K": 0.865, "600 K": 0.884}, "notes_on_the_results": {"cautions": ["In cell 4, the Bragg reflections are near or over our limit for a glass, so there may be some crystalline order.", "In cell 2, some interpolated modes away from Γ are imaginary, and are left out."]}}, "minimum_thermal_conductivity": {"method": "Cahill and Pohl's formula, for comparison, with the speeds of sound from Voigt's averages of VASP's r²SCAN+rVV10 elastic constants. For those a learned potential proposed how the ions follow a strain.", "known_error": "For about 75 oxides and nitrides, the value at 300 K was a median 1.0 times the measured one, and 0.7 to 1.6 for eight in ten. Such cells' Young's moduli average about a fifth under the measured ones, so the speeds are probably a tenth low.", "longitudinal_and_transverse_speeds_km_per_s": [5.18, 2.59], "at_300_k_w_per_m_k": 0.93, "at_high_temperature_w_per_m_k": 1.0}, "thermodynamics": {"method": "Our harmonic sums over the same r²SCAN+rVV10 modes of our DFT code, at constant volume.", "known_error": "They weren't checked against measurements. They leave out anharmonicity, expansion, the glass transition and the configurational entropy.", "heat_capacity_j_per_g_k": {"100 K": 0.17, "150 K": 0.249, "200 K": 0.311, "250 K": 0.358, "300 K": 0.392, "400 K": 0.436, "500 K": 0.46, "600 K": 0.475}, "vibrational_entropy_at_300_k_j_per_k_and_mole_of_atoms": 20.6, "zero_point_energy_mev_per_atom": 66.7}, "vibrations": {"method": "Our sums over the same harmonic r²SCAN+rVV10 modes and Allen–Feldman diffusivities of our DFT code, with the cells pooled. A participation ratio is 1 where all atoms share a mode's energy equally.", "known_error": "They weren't checked against measurements. In four cells of various glasses, VASP's wavenumbers agreed within about 5 cm⁻¹ (root mean square). So small a cell describes the lowest band poorly, and overstates a localised mode's participation ratio.", "columns": ["per cent of the modes", "their mean diffusivity in mm²/s", "per cent of the conductivity at 300 K", "their mean participation ratio at Γ", "per cent of the infrared intensity at Γ, by the Born charges of every cell"], "by_wavenumber_per_cm": {"0 to 50": [1.8, 0.847, 6.3, 0.14, 0.3], "50 to 100": [8.2, 0.498, 16.6, 0.26, 1.3], "100 to 150": [10.9, 0.427, 18.7, 0.32, 2.2], "150 to 200": [9.6, 0.388, 14.6, 0.37, 4.0], "200 to 250": [9.0, 0.311, 10.5, 0.38, 5.8], "250 to 300": [7.6, 0.228, 6.3, 0.37, 6.5], "300 to 350": [6.0, 0.203, 4.1, 0.32, 6.9], "350 to 400": [5.6, 0.192, 3.4, 0.27, 9.5], "400 to 450": [6.2, 0.236, 4.3, 0.26, 11.5], "450 to 500": [6.1, 0.249, 4.1, 0.25, 13.5], "500 to 550": [6.2, 0.242, 3.7, 0.25, 10.5], "550 to 600": [5.5, 0.225, 2.8, 0.23, 7.7], "600 to 650": [5.3, 0.195, 2.1, 0.19, 6.4], "650 to 700": [4.5, 0.156, 1.3, 0.15, 4.8], "700 to 750": [3.2, 0.116, 0.6, 0.1, 3.5], "750 to 800": [2.1, 0.081, 0.3, 0.06, 2.5], "800 to 850": [1.3, 0.051, 0.1, 0.04, 1.9], "850 to 900": [0.6, 0.024, 0.0, 0.03, 1.0], "900 to 950": [0.1, 0.015, 0.0, 0.02, 0.2]}}, "dielectric_response": {"method": "Perturbation theory in r²SCAN+rVV10 by our DFT code, on a shifted 2×2×2 mesh, with the ions' part from the harmonic modes at Γ. One soft mode can dominate that part in a cell, so these are medians over every cell.", "known_error": "These weren't themselves checked against measurements. In 356 oxide cells both constants were a median 2% above those of a method in VASP, whose static constant erred by about 25% against measured oxides. That one was 1.6 to 1.8 times too high for five of nine films with much La or Zr, and only 0.4 to 0.6 of the four highest measured constants, those of Nb₂O₅, SrTa₂O₆, LaLuO₃ and a bismuth borate.", "electronic_dielectric_constant": 4.15, "static_dielectric_constant": 16.2, "mean_born_charges_e": {"Al": 2.83, "Ga": 3.02, "In": 3.28, "O": -2.07, "Sn": 3.97}}, "notes_on_the_results": {"remarks": ["2 of the 6 melts showed Bragg peaks at first, and ended amorphous only when cooled again, faster."]}, "run_times": ["r²SCAN+rVV10 relaxation, perturbation theory with a field and Allen–Feldman sums in our DFT code, 6 runs (100 to 103 atoms): 609 to 704 s each on 16 vCPUs (AMD EPYC)."]}